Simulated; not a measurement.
{"material": "CoGa on AlN(000-1)", "family": "contacts to nitride semiconductors", "design": {"semiconductor": "AlN", "face": "(000-1)", "contact": "CoGa"}, "name": "CoGa on AlN(000-1)", "semiconductor": "AlN", "semiconductor_face": "(000-1)", "contact": "CoGa", "contact_structure": "CsCl type", "contact_space_group": "Pm-3m", "spin": "parallel moments", "terminating_element": null, "segregated_element": null, "method": "Periodic cells of alternating semiconductor and contact, each with two interfaces and its own orientation of the contact, which takes the strain. The learned potential PET-MAD chose each cell's endings and arrangement. Our DFT code then relaxed all but the semiconductor's middle in r²SCAN (PAW, 480 eV). A barrier joins r²SCAN's Fermi level to the bulk's HSE06 band edges through the electrostatic potential in that middle, with spin–orbit coupling in the valence edge. It is the named face's, and the interface energy is the mean of that face's and the opposite one's. The interface energy is against the bulk semiconductor and the strained contact, whose strain energy is the learned potential's, at the chemical potentials given, which are in the middle of any range that is left free, and against the pure element for any added atoms. That with no reservoir has each cell at the potentials that favour it least, of those that the two crystals allow. A relaxation has settled once its forces are under 0.12 eV/Å and the next step promises under 0.03 eV, or once they are under 0.35 eV/Å and two steps have gained under 0.03 eV.", "check_against_measurements": {"summary": "This method failed its comparison with measurements on such contacts. Against published electron barriers of 13 contacts on GaN and AlN, it was 1.16 eV off (root mean square), though studies of n-type and p-type layers differ by more than that among themselves. Within one study, the difference between two contacts was 1.00 eV off, which is worse than the 0.42 eV of predicting none. AlGaN₂, BN, most compounds and interface energies are unchecked. That comparison came before the search was made to favour stoichiometric faces, and a rerun of most of its cases was still worse than predicting none. The calculated gaps of GaN and AlN are 3.15 and 5.61 eV, against a measured 3.43 (Liu et al., MRS Proceedings) and 6.02 (Physical Review B 82, 075208, 2010). So these values are this method's, and aren't known to be a real contact's.", "properties": {}}, "notes": ["on this polar face the barrier is rough, as the potential's slope in the semiconductor's middle is followed in a straight line to the face", "every interface is clean and at 0 K; the search lets the outer 3 to 4 Å of each crystal mix, which for a reactive metal can take up most or all of the contact, as that may be only 11 Å thick", "the search is short and can miss the lowest arrangement, and the barriers have no image lowering or band bending", "the k-mesh is shifted to leave out the zone's centre, so states at a band's very edge aren't sampled; a negative barrier means that the Fermi level lies in the band, and its size is rough", "VASP supplied the band edges' small steps from the k-mesh to the true extrema, and the spin–orbit shift", "in choosing the cells, any more or less N than a stoichiometric face has was priced at whichever end of the semiconductor's range of chemical potentials favours it least", "the learned potential has no spin; in r²SCAN the moments were set parallel and no other order was tried, though the real crystal may be antiferromagnetic or nonmagnetic", "the search could add or remove outer atoms, so the element that meets the contact needn't be the one that usually ends this face"], "caution": "Some of these results are doubtful; see the notes after them.", "electron_barrier_eV": 2.23, "hole_barrier_eV": 3.38, "hse06_band_gap_eV": 5.61, "interface_energy_J_per_m2": 1.54, "interface_energy_with_no_reservoir_J_per_m2": 1.67, "values_are": "means over the cells", "cells_without_a_result": 1, "barrier_standard_error_eV": 0.19, "barrier_standard_error_is": "from the 0.27 eV by which such a contact's cells usually scatter", "chemical_potentials_against_the_elements_eV": {"Al": -1.63, "N": -1.63, "Co": -0.18, "Ga": -0.18}, "cells": [{"contact_face": "(100)", "contact_strains_percent": [-4.7, -5.7], "area_angstrom2": 58.5, "formula": "Al63Co33Ga39N63", "electron_barrier_eV": 2.31, "hole_barrier_eV": 3.3, "interface_energy_J_per_m2": 1.4, "rough_electron_barrier_at_the_opposite_face_eV": 2.59, "k_mesh": [6, 4, 1], "largest_force_eV_per_angstrom": 0.036, "relaxation_settled": true, "thickest_mixed_layer_angstrom": 0.0, "contact_atoms": 72, "contact_atoms_over_3.6_angstrom_from_the_semiconductors": 56, "structure_from_the_learned_potential": {"lattice_angstrom": [[4.659, 2.69, 0.0], [-7.765, 8.069, 0.0], [0.87, -3.975, 37.46]], "species": ["Ga", "Ga", "Ga", "Ga", "Ga", "Ga", "Ga", "Ga", "Co", "Co", "Co", "Co", "Co", "Co", "Co", "Co", "Ga", "Ga", "Ga", "Ga", "Ga", "Ga", "Ga", "Ga", "Co", "Al", "Al", "Al", "Al", "Al", "Al", "Al", "N", "N", "N", "N", "N", "N", "N", "Al", "Al", "Al", "Al", "Al", "Al", "Al", "N", "N", "N", "N", "N", "N", "N", "Al", "Al", "Al", "Al", "Al", "Al", "Al", "N", "N", "N", "N", "N", "N", "N", "Al", "Al", "Al", "Al", "Al", "Al", "Al", "N", "N", "N", "N", "N", "N", "N", "Al", "Al", "Al", "Al", "Al", "Al", "Al", "N", "N", "N", "N", "N", "N", "N", "Al", "Al", "Al", "Al", "Al", "Al", "Al", "N", "N", "N", "N", "N", "N", "N", "Al", "Al", "Al", "Al", "Al", "Al", "Al", "N", "N", "N", "N", "N", "N", "N", "Al", "Al", "Al", "Al", "Al", "Al", "Al", "N", "N", "N", "N", "N", "N", "N", "Al", "Al", "Al", "Al", "Al", "Al", "Al", "N", "N", "N", "N", "N", "N", "N", "Ga", "Ga", "Ga", "Ga", "Ga", "Ga", "Ga", "Co", "Co", "Co", "Co", "Co", "Co", "Co", "Co", "Ga", "Ga", "Ga", "Ga", "Ga", "Ga", "Ga", "Ga", "Co", "Co", "Co", "Co", "Co", "Co", "Co", "Co", "Ga", "Ga", "Ga", "Ga", "Ga", "Ga", "Ga", "Ga", "Co", "Co", "Co", "Co", "Co", "Co", "Co", "Co"], "cartesian_positions_angstrom": [[-0.992, 2.36, -16.049], [-0.002, 6.025, -16.051], [-7.397, 8.07, -16.028], [-1.365, 8.381, -16.029], [-2.338, 4.676, -16.043], [1.33, 3.702, -16.045], [-3.687, 7.04, -16.02], [-5.062, 9.42, -16.021], [-5.54, 7.556, -14.562], [3.166, 3.238, -14.546], [-1.82, 6.496, -14.545], [-4.178, 5.177, -14.5], [0.845, 1.857, -14.501], [1.813, 5.541, -14.496], [-0.501, 4.174, -14.496], [-3.2, 8.907, -14.469], [-1.292, 8.349, -12.988], [-7.39, 8.151, -12.987], [-5.087, 9.442, -12.985], [-3.681, 7.008, -12.984], [0.0, 5.984, -12.864], [-1.027, 2.385, -12.868], [1.36, 3.668, -12.85], [-2.353, 4.719, -12.852], [-3.162, 8.931, -11.758], [1.548, 2.747, -10.269], [-3.058, 5.348, -10.268], [-1.53, 2.695, -10.249], [0.016, 5.396, -10.252], [-1.518, 8.032, -10.223], [-0.014, 0.045, -10.222], [-4.699, 8.045, -10.206], [-3.104, 8.966, -9.696], [1.539, 0.928, -9.683], [-4.638, 6.247, -9.682], [3.106, 3.594, -9.645], [-3.088, 3.57, -9.641], [-0.006, 3.61, -9.64], [-1.545, 6.27, -9.644], [-3.104, 8.966, -7.744], [1.546, 0.913, -7.748], [-4.649, 6.262, -7.748], [-0.004, 3.595, -7.734], [-3.101, 3.578, -7.734], [3.1, 3.593, -7.735], [-1.55, 6.267, -7.734], [-4.66, 8.068, -7.208], [-3.104, 10.755, -7.192], [-1.555, 8.072, -7.191], [1.551, 2.692, -7.173], [-3.104, 5.375, -7.173], [-1.549, 2.689, -7.162], [0.001, 5.383, -7.162], [-4.66, 8.068, -5.273], [-3.104, 5.378, -5.26], [-1.553, 8.069, -5.266], [-1.55, 2.69, -5.255], [0.003, 5.381, -5.254], [0.0, -0.001, -5.266], [1.553, 2.691, -5.26], [1.554, 0.893, -4.696], [-4.661, 6.277, -4.695], [-3.109, 8.964, -4.697], [-3.104, 3.587, -4.684], [-1.554, 6.278, -4.689], [3.108, 3.583, -4.69], [0.002, 3.587, -4.684], [1.553, 0.897, -2.781], [-4.659, 6.276, -2.781], [-3.106, 8.966, -2.781], [-3.106, 3.586, -2.781], [-1.553, 6.276, -2.781], [3.106, 3.586, -2.781], [0.0, 3.586, -2.781], [-4.659, 8.069, -2.193], [-3.106, 5.38, -2.193], [-1.553, 8.069, -2.193], [-1.553, 2.69, -2.193], [0.0, 5.38, -2.193], [0.0, 0.0, -2.193], [1.553, 2.69, -2.193], [-4.659, 8.069, -0.294], [-3.106, 5.38, -0.294], [-1.553, 8.069, -0.294], [-1.553, 2.69, -0.294], [0.0, 5.38, -0.294], [0.0, 0.0, -0.294], [1.553, 2.69, -0.294], [1.553, 0.897, 0.294], [-4.659, 6.276, 0.294], [-3.106, 8.966, 0.294], [-3.106, 3.586, 0.294], [-1.553, 6.276, 0.294], [3.106, 3.586, 0.294], [0.0, 3.586, 0.294], [1.553, 0.897, 2.193], [-4.659, 6.276, 2.193], [-3.106, 8.966, 2.193], [-3.106, 3.586, 2.193], [-1.553, 6.276, 2.193], [3.106, 3.586, 2.193], [0.0, 3.586, 2.193], [-4.659, 8.069, 2.781], [-3.106, 5.38, 2.781], [-1.553, 8.069, 2.781], [-1.553, 2.69, 2.781], [0.0, 5.38, 2.781], [0.0, 0.0, 2.781], [1.553, 2.69, 2.781], [-4.659, 8.069, 4.675], [-3.104, 5.38, 4.674], [-1.552, 8.07, 4.674], [-1.552, 2.69, 4.674], [0.001, 5.38, 4.674], [0.002, 0.001, 4.676], [1.553, 2.689, 4.675], [1.555, 0.897, 5.289], [-4.658, 6.275, 5.281], [-3.107, 8.965, 5.277], [-3.105, 3.585, 5.277], [-1.553, 6.278, 5.277], [3.104, 3.585, 5.277], [0.0, 3.587, 5.281], [3.102, 3.585, 7.162], [-3.11, 8.964, 7.162], [-3.101, 3.582, 7.164], [-1.555, 6.283, 7.163], [-4.654, 6.271, 7.168], [-0.002, 3.594, 7.168], [1.554, 0.897, 7.181], [4.653, 2.686, 7.772], [-1.556, 8.079, 7.777], [-3.097, 5.37, 7.777], [-1.546, 2.682, 7.777], [-0.005, 5.392, 7.778], [-4.655, 8.06, 7.795], [1.546, 2.698, 7.796], [4.641, 2.679, 9.644], [-1.537, 2.675, 9.658], [-1.558, 8.09, 9.658], [-3.078, 5.35, 9.658], [-0.012, 5.418, 9.659], [-4.633, 8.036, 9.679], [1.538, 2.727, 9.68], [-6.215, 8.962, 10.214], [-3.083, 3.545, 10.268], [-1.578, 6.317, 10.27], [-0.033, 3.638, 10.277], [-4.63, 6.221, 10.276], [-3.114, 8.978, 10.289], [3.113, 3.573, 10.289], [-6.226, 8.95, 12.094], [-0.281, 4.014, 12.219], [-4.429, 5.819, 12.219], [-2.93, 3.224, 12.232], [-1.783, 6.615, 12.233], [-3.187, 9.077, 12.282], [3.159, 3.467, 12.283], [-0.021, 6.269, 13.748], [-2.35, 4.921, 13.747], [-3.648, 7.28, 13.825], [-1.412, 8.57, 13.829], [1.373, 3.966, 13.826], [-1.052, 2.567, 13.831], [2.754, 1.593, 13.834], [0.318, 0.187, 13.836], [0.847, 2.082, 15.253], [-5.541, 7.766, 15.254], [-0.512, 4.433, 15.294], [-4.185, 5.414, 15.294], [-1.852, 6.75, 15.329], [-2.849, 3.096, 15.331], [-3.215, 9.113, 15.365], [3.176, 3.423, 15.366], [-1.361, 8.614, 16.85], [0.386, 0.225, 16.831], [-0.987, 2.588, 16.852], [-2.348, 4.923, 16.858], [-3.708, 7.258, 16.853], [2.683, 1.551, 16.831], [1.324, 3.921, 16.851], [-0.019, 6.268, 16.862], [-1.861, 6.77, 18.382], [-3.22, 9.124, 18.349], [3.184, 3.412, 18.349], [-2.833, 3.078, 18.38], [-4.186, 5.422, 18.385], [-5.548, 7.777, 18.358], [0.852, 2.071, 18.358], [-0.509, 4.426, 18.386], [-1.378, 8.624, 19.887], [0.368, 0.214, 19.861], [-0.987, 2.563, 19.886], [-2.347, 4.922, 19.935], [-3.708, 7.281, 19.887], [2.7, 1.562, 19.861], [1.346, 3.913, 19.887], [-0.015, 6.269, 19.908]]}, "structure_relaxed_in_r2scan": {"lattice_angstrom": [[4.659, 2.69, 0.0], [-7.765, 8.069, 0.0], [0.871, -3.975, 37.526]], "species": ["Ga", "Ga", "Ga", "Ga", "Ga", "Ga", "Ga", "Ga", "Co", "Co", "Co", "Co", "Co", "Co", "Co", "Co", "Ga", "Ga", "Ga", "Ga", "Ga", "Ga", "Ga", "Ga", "Co", "Al", "Al", "Al", "Al", "Al", "Al", "Al", "N", "N", "N", "N", "N", "N", "N", "Al", "Al", "Al", "Al", "Al", "Al", "Al", "N", "N", "N", "N", "N", "N", "N", "Al", "Al", "Al", "Al", "Al", "Al", "Al", "N", "N", "N", "N", "N", "N", "N", "Al", "Al", "Al", "Al", "Al", "Al", "Al", "N", "N", "N", "N", "N", "N", "N", "Al", "Al", "Al", "Al", "Al", "Al", "Al", "N", "N", "N", "N", "N", "N", "N", "Al", "Al", "Al", "Al", "Al", "Al", "Al", "N", "N", "N", "N", "N", "N", "N", "Al", "Al", "Al", "Al", "Al", "Al", "Al", "N", "N", "N", "N", "N", "N", "N", "Al", "Al", "Al", "Al", "Al", "Al", "Al", "N", "N", "N", "N", "N", "N", "N", "Al", "Al", "Al", "Al", "Al", "Al", "Al", "N", "N", "N", "N", "N", "N", "N", "Ga", "Ga", "Ga", "Ga", "Ga", "Ga", "Ga", "Co", "Co", "Co", "Co", "Co", "Co", "Co", "Co", "Ga", "Ga", "Ga", "Ga", "Ga", "Ga", "Ga", "Ga", "Co", "Co", "Co", "Co", "Co", "Co", "Co", "Co", "Ga", "Ga", "Ga", "Ga", "Ga", "Ga", "Ga", "Ga", "Co", "Co", "Co", "Co", "Co", "Co", "Co", "Co"], "cartesian_positions_angstrom": [[-1.001, 2.362, -16.053], [-0.007, 6.02, -16.053], [-7.405, 8.061, -16.053], [-1.379, 8.385, -16.052], [-2.347, 4.673, -16.044], [1.321, 3.698, -16.045], [-3.695, 7.044, -16.042], [-5.064, 9.414, -16.043], [-5.549, 7.556, -14.551], [3.164, 3.23, -14.562], [-1.828, 6.504, -14.562], [-4.199, 5.194, -14.51], [0.846, 1.832, -14.512], [1.801, 5.543, -14.495], [-0.508, 4.166, -14.494], [-3.211, 8.905, -14.499], [-1.315, 8.332, -12.982], [-7.42, 8.141, -12.985], [-5.091, 9.452, -12.961], [-3.674, 7.003, -12.964], [-0.01, 5.968, -12.872], [-1.051, 2.384, -12.875], [1.35, 3.651, -12.87], [-2.37, 4.723, -12.871], [-3.173, 8.926, -11.741], [1.56, 2.752, -10.306], [-3.047, 5.354, -10.305], [-1.522, 2.687, -10.292], [0.014, 5.408, -10.292], [-1.528, 8.037, -10.247], [-0.016, 0.036, -10.245], [-4.703, 8.044, -10.243], [-3.109, 8.963, -9.665], [1.536, 0.93, -9.681], [-4.637, 6.244, -9.681], [3.11, 3.597, -9.64], [-3.079, 3.572, -9.66], [0.0, 3.616, -9.661], [-1.541, 6.274, -9.64], [-3.106, 8.965, -7.763], [1.546, 0.911, -7.768], [-4.649, 6.262, -7.769], [-0.001, 3.597, -7.765], [-3.097, 3.58, -7.764], [3.103, 3.592, -7.752], [-1.549, 6.271, -7.752], [-4.663, 8.067, -7.192], [-3.104, 10.756, -7.175], [-1.554, 8.073, -7.175], [1.55, 2.694, -7.166], [-3.103, 5.375, -7.166], [-1.546, 2.692, -7.16], [0.006, 5.384, -7.16], [-4.661, 8.068, -5.279], [-3.105, 5.378, -5.269], [-1.553, 8.07, -5.272], [-1.55, 2.692, -5.267], [0.003, 5.381, -5.267], [0.001, -0.001, -5.272], [1.552, 2.692, -5.269], [1.554, 0.896, -4.683], [-4.659, 6.277, -4.683], [-3.108, 8.965, -4.685], [-3.104, 3.587, -4.675], [-1.552, 6.278, -4.68], [3.108, 3.586, -4.68], [0.002, 3.588, -4.675], [1.553, 0.897, -2.781], [-4.659, 6.276, -2.781], [-3.106, 8.966, -2.781], [-3.106, 3.586, -2.781], [-1.553, 6.276, -2.781], [3.106, 3.586, -2.781], [0.0, 3.586, -2.781], [-4.659, 8.069, -2.193], [-3.106, 5.38, -2.193], [-1.553, 8.069, -2.193], [-1.553, 2.69, -2.193], [0.0, 5.38, -2.193], [0.0, 0.0, -2.193], [1.553, 2.69, -2.193], [-4.659, 8.069, -0.294], [-3.106, 5.38, -0.294], [-1.553, 8.069, -0.294], [-1.553, 2.69, -0.294], [0.0, 5.38, -0.294], [0.0, 0.0, -0.294], [1.553, 2.69, -0.294], [1.553, 0.897, 0.294], [-4.659, 6.276, 0.294], [-3.106, 8.966, 0.294], [-3.106, 3.586, 0.294], [-1.553, 6.276, 0.294], [3.106, 3.586, 0.294], [0.0, 3.586, 0.294], [1.553, 0.897, 2.193], [-4.659, 6.276, 2.193], [-3.106, 8.966, 2.193], [-3.106, 3.586, 2.193], [-1.553, 6.276, 2.193], [3.106, 3.586, 2.193], [0.0, 3.586, 2.193], [-4.659, 8.069, 2.781], [-3.106, 5.38, 2.781], [-1.553, 8.069, 2.781], [-1.553, 2.69, 2.781], [0.0, 5.38, 2.781], [0.0, 0.0, 2.781], [1.553, 2.69, 2.781], [-4.66, 8.07, 4.68], [-3.105, 5.38, 4.68], [-1.552, 8.071, 4.679], [-1.551, 2.69, 4.679], [0.0, 5.381, 4.68], [0.002, 0.001, 4.683], [1.552, 2.689, 4.68], [1.555, 0.898, 5.281], [-4.657, 6.276, 5.272], [-3.107, 8.966, 5.268], [-3.104, 3.585, 5.268], [-1.553, 6.279, 5.268], [3.105, 3.586, 5.268], [0.001, 3.588, 5.272], [3.103, 3.585, 7.165], [-3.109, 8.965, 7.165], [-3.099, 3.582, 7.167], [-1.554, 6.285, 7.167], [-4.653, 6.272, 7.172], [-0.001, 3.594, 7.172], [1.556, 0.899, 7.187], [4.654, 2.687, 7.75], [-1.555, 8.081, 7.757], [-3.096, 5.37, 7.756], [-1.545, 2.683, 7.757], [-0.003, 5.393, 7.756], [-4.652, 8.06, 7.775], [1.548, 2.7, 7.775], [4.64, 2.68, 9.642], [-1.535, 2.675, 9.658], [-1.556, 8.093, 9.658], [-3.076, 5.351, 9.656], [-0.01, 5.42, 9.655], [-4.63, 8.039, 9.681], [1.541, 2.73, 9.682], [-6.213, 8.965, 10.178], [-3.08, 3.547, 10.236], [-1.574, 6.319, 10.236], [-0.03, 3.64, 10.248], [-4.627, 6.224, 10.248], [-3.11, 8.982, 10.26], [3.117, 3.575, 10.26], [-6.229, 8.952, 12.08], [-0.281, 4.018, 12.208], [-4.427, 5.817, 12.208], [-2.927, 3.221, 12.218], [-1.782, 6.616, 12.218], [-3.19, 9.085, 12.271], [3.165, 3.456, 12.272], [-0.023, 6.26, 13.726], [-2.357, 4.922, 13.726], [-3.659, 7.284, 13.801], [-1.417, 8.57, 13.8], [1.374, 3.954, 13.8], [-1.05, 2.561, 13.802], [2.752, 1.589, 13.813], [0.313, 0.184, 13.814], [0.849, 2.07, 15.235], [-5.552, 7.771, 15.236], [-0.51, 4.421, 15.276], [-4.196, 5.42, 15.276], [-1.858, 6.751, 15.31], [-2.849, 3.089, 15.31], [-3.22, 9.115, 15.344], [3.176, 3.415, 15.344], [-1.37, 8.614, 16.842], [0.38, 0.223, 16.817], [-0.988, 2.581, 16.848], [-2.352, 4.921, 16.85], [-3.717, 7.261, 16.849], [2.68, 1.55, 16.818], [1.324, 3.916, 16.844], [-0.023, 6.265, 16.855], [-1.871, 6.778, 18.394], [-3.231, 9.135, 18.369], [3.185, 3.395, 18.37], [-2.832, 3.064, 18.394], [-4.198, 5.428, 18.398], [-5.563, 7.786, 18.377], [0.857, 2.056, 18.376], [-0.505, 4.415, 18.398], [-1.385, 8.624, 19.929], [0.363, 0.214, 19.915], [-0.985, 2.556, 19.919], [-2.352, 4.921, 19.93], [-3.719, 7.287, 19.919], [2.693, 1.557, 19.915], [1.341, 3.91, 19.929], [-0.02, 6.267, 19.927]]}}, {"contact_face": "(110)", "contact_strains_percent": [2.7, -5.7], "area_angstrom2": 66.8, "formula": "Al72Co37Ga42N72", "electron_barrier_eV": 2.15, "hole_barrier_eV": 3.45, "interface_energy_J_per_m2": 1.67, "rough_electron_barrier_at_the_opposite_face_eV": 2.47, "k_mesh": [6, 2, 1], "largest_force_eV_per_angstrom": 0.288, "relaxation_settled": false, "thickest_mixed_layer_angstrom": 0.0, "contact_atoms": 79, "contact_atoms_over_3.6_angstrom_from_the_semiconductors": 60, "structure_from_the_learned_potential": {"lattice_angstrom": [[4.659, 2.69, 0.0], [-6.212, 10.759, 0.0], [-1.437, -1.884, 37.083]], "species": ["Ga", "Ga", "Ga", "Ga", "Ga", "Ga", "Co", "Co", "Co", "Co", "Co", "Co", "Co", "Co", "Co", "Co", "Co", "Co", "Ga", "Ga", "Ga", "Ga", "Ga", "Ga", "Al", "Al", "Al", "Al", "Al", "Al", "Al", "Al", "N", "N", "N", "N", "N", "N", "N", "N", "Al", "Al", "Al", "Al", "Al", "Al", "Al", "Al", "N", "N", "N", "N", "N", "N", "N", "N", "Al", "Al", "Al", "Al", "Al", "Al", "Al", "Al", "N", "N", "N", "N", "N", "N", "N", "N", "Al", "Al", "Al", "Al", "Al", "Al", "Al", "Al", "N", "N", "N", "N", "N", "N", "N", "N", "Al", "Al", "Al", "Al", "Al", "Al", "Al", "Al", "N", "N", "N", "N", "N", "N", "N", "N", "Al", "Al", "Al", "Al", "Al", "Al", "Al", "Al", "N", "N", "N", "N", "N", "N", "N", "N", "Al", "Al", "Al", "Al", "Al", "Al", "Al", "Al", "N", "N", "N", "N", "N", "N", "N", "N", "Al", "Al", "Al", "Al", "Al", "Al", "Al", "Al", "N", "N", "N", "N", "N", "N", "N", "N", "Al", "Al", "Al", "Al", "Al", "Al", "Al", "Al", "N", "N", "N", "N", "N", "N", "N", "N", "Ga", "Ga", "Ga", "Ga", "Ga", "Ga", "Co", "Co", "Co", "Co", "Co", "Co", "Co", "Ga", "Ga", "Ga", "Ga", "Ga", "Ga", "Co", "Co", "Co", "Co", "Co", "Co", "Ga", "Ga", "Ga", "Ga", "Ga", "Ga", "Co", "Co", "Co", "Co", "Co", "Co", "Ga", "Ga", "Ga", "Ga", "Ga", "Ga", "Co", "Co", "Co", "Co", "Co", "Co", "Ga", "Ga", "Ga", "Ga", "Ga", "Ga"], "cartesian_positions_angstrom": [[-0.24, 8.67, -14.799], [-0.506, 3.74, -14.796], [-2.333, 12.245, -14.762], [1.793, 5.069, -14.795], [-2.61, 7.301, -14.795], [-4.653, 10.908, -14.761], [-0.655, 1.268, -14.844], [-2.456, 9.769, -14.843], [-0.402, 6.206, -14.867], [-2.714, 4.835, -14.867], [-4.794, 8.446, -14.838], [1.683, 2.609, -14.836], [-1.427, 7.993, -12.863], [-1.674, 3.044, -12.843], [-5.828, 10.249, -12.782], [-3.478, 11.566, -12.745], [0.644, 4.426, -12.733], [-3.744, 6.644, -12.719], [0.5, 1.935, -12.72], [-1.302, 10.441, -12.716], [0.765, 6.871, -12.72], [-1.556, 5.524, -12.706], [-3.611, 9.109, -12.682], [2.855, 3.295, -12.671], [-1.551, 8.056, -10.38], [3.091, 5.403, -10.363], [-6.188, 10.726, -10.325], [-3.124, 10.807, -10.297], [0.034, 5.333, -10.272], [-3.128, 5.42, -10.236], [0.013, 10.73, -10.196], [1.546, 2.694, -10.169], [3.124, 3.591, -9.706], [-3.098, 8.985, -9.704], [-1.53, 6.262, -9.697], [1.549, 6.298, -9.68], [-1.543, 11.639, -9.659], [1.538, 0.902, -9.644], [-0.014, 3.567, -9.64], [-0.024, 8.953, -9.635], [3.117, 3.594, -7.764], [-3.096, 8.97, -7.766], [-1.546, 6.278, -7.765], [1.555, 6.278, -7.758], [-1.555, 11.656, -7.744], [-4.662, 11.649, -7.734], [-0.011, 3.586, -7.733], [-0.009, 8.957, -7.73], [1.56, 2.694, -7.186], [-4.652, 8.072, -7.184], [-3.099, 5.38, -7.181], [0.002, 5.383, -7.178], [-3.104, 10.755, -7.174], [4.654, 2.689, -7.172], [-1.56, 8.063, -7.174], [3.1, 5.376, -7.172], [-4.655, 8.071, -5.268], [-3.104, 10.757, -5.264], [1.557, 8.069, -5.268], [-1.556, 8.066, -5.264], [3.104, 5.378, -5.263], [0.001, 5.382, -5.266], [-0.002, -0.0, -5.263], [1.557, 2.692, -5.269], [-1.552, 11.654, -4.686], [1.553, 0.897, -4.688], [-0.0, 8.965, -4.69], [-3.106, 8.965, -4.682], [1.553, 6.277, -4.684], [-1.552, 6.275, -4.683], [3.106, 3.586, -4.682], [0.0, 3.586, -4.689], [-1.553, 11.656, -2.781], [1.553, 0.897, -2.781], [0.0, 8.966, -2.781], [-3.106, 8.966, -2.781], [1.553, 6.276, -2.781], [-1.553, 6.276, -2.781], [3.106, 3.586, -2.781], [0.0, 3.586, -2.781], [-4.659, 8.069, -2.193], [-3.106, 10.759, -2.193], [1.553, 8.069, -2.193], [-1.553, 8.069, -2.193], [3.106, 5.38, -2.193], [0.0, 5.38, -2.193], [0.0, 0.0, -2.193], [1.553, 2.69, -2.193], [-4.659, 8.069, -0.294], [-3.106, 10.759, -0.294], [1.553, 8.069, -0.294], [-1.553, 8.069, -0.294], [3.106, 5.38, -0.294], [0.0, 5.38, -0.294], [0.0, 0.0, -0.294], [1.553, 2.69, -0.294], [-1.553, 11.656, 0.294], [1.553, 0.897, 0.294], [0.0, 8.966, 0.294], [-3.106, 8.966, 0.294], [1.553, 6.276, 0.294], [-1.553, 6.276, 0.294], [3.106, 3.586, 0.294], [0.0, 3.586, 0.294], [-1.553, 11.656, 2.193], [1.553, 0.897, 2.193], [0.0, 8.966, 2.193], [-3.106, 8.966, 2.193], [1.553, 6.276, 2.193], [-1.553, 6.276, 2.193], [3.106, 3.586, 2.193], [0.0, 3.586, 2.193], [-4.659, 8.069, 2.781], [-3.106, 10.759, 2.781], [1.553, 8.069, 2.781], [-1.553, 8.069, 2.781], [3.106, 5.38, 2.781], [0.0, 5.38, 2.781], [0.0, 0.0, 2.781], [1.553, 2.69, 2.781], [-4.658, 8.068, 4.678], [-3.11, 10.757, 4.678], [1.554, 8.073, 4.669], [-1.553, 8.071, 4.672], [3.11, 5.378, 4.669], [0.004, 5.382, 4.679], [-0.0, 0.001, 4.678], [1.555, 2.688, 4.672], [-1.557, 11.653, 5.272], [1.551, 0.9, 5.289], [-0.002, 8.962, 5.286], [-3.104, 8.962, 5.289], [1.564, 6.282, 5.273], [-1.556, 6.28, 5.272], [3.102, 3.586, 5.286], [0.002, 3.581, 5.272], [-1.567, 11.648, 7.154], [-1.556, 6.284, 7.155], [0.004, 3.58, 7.155], [1.58, 6.292, 7.156], [-0.003, 8.957, 7.176], [3.096, 3.588, 7.176], [-3.102, 8.956, 7.184], [1.546, 0.906, 7.184], [0.018, 5.39, 7.7], [-1.563, 13.439, 7.766], [-0.014, 10.755, 7.766], [-3.118, 10.752, 7.777], [-3.101, 5.391, 7.804], [-1.541, 2.688, 7.804], [-1.543, 8.052, 7.82], [1.542, 2.708, 7.819], [0.035, 5.398, 9.535], [-0.045, 10.768, 9.634], [-1.567, 13.404, 9.634], [-3.118, 10.752, 9.664], [-3.073, 5.42, 9.7], [-1.5, 2.697, 9.7], [-1.52, 7.998, 9.724], [1.508, 2.753, 9.723], [1.504, 0.914, 10.209], [-3.114, 8.913, 10.211], [1.569, 6.284, 10.217], [-1.592, 11.632, 10.291], [0.001, 8.985, 10.313], [3.123, 3.577, 10.314], [-1.474, 6.188, 10.321], [-0.036, 3.698, 10.32], [-0.803, 4.918, 11.918], [1.607, 0.955, 12.133], [-3.031, 8.984, 12.134], [3.524, 2.994, 12.128], [-0.307, 9.625, 12.128], [1.538, 6.268, 12.114], [-2.185, 11.297, 12.222], [-1.859, 4.306, 13.937], [0.421, 5.622, 13.968], [-3.862, 7.856, 14.028], [0.214, 0.796, 14.028], [-1.559, 9.228, 14.079], [2.552, 2.105, 14.079], [-1.721, 6.788, 14.014], [0.358, 3.185, 14.014], [2.667, 4.561, 14.102], [0.624, 8.1, 14.104], [-3.716, 10.408, 14.208], [-1.356, 11.768, 14.272], [1.514, 3.867, 16.14], [-2.594, 11.054, 16.26], [-0.552, 7.446, 16.141], [-0.815, 2.535, 16.151], [-4.906, 9.719, 16.24], [-2.87, 6.096, 16.152], [1.645, 6.328, 16.085], [3.735, 2.764, 16.15], [-0.397, 9.921, 16.151], [-0.688, 4.982, 16.092], [1.398, 1.419, 16.148], [-2.73, 8.57, 16.146], [2.569, 2.083, 18.203], [-1.567, 9.246, 18.203], [0.492, 5.659, 18.152], [0.24, 0.738, 18.204], [-3.895, 7.903, 18.204], [-1.839, 4.314, 18.157], [2.692, 4.541, 18.181], [-1.431, 11.722, 18.25], [0.624, 8.125, 18.18], [0.363, 3.198, 18.184], [-3.763, 10.375, 18.258], [-1.704, 6.778, 18.184], [-2.603, 11.044, 20.272], [-0.536, 7.449, 20.219], [1.532, 3.868, 20.218], [-4.932, 9.695, 20.273], [-2.866, 6.104, 20.218], [-0.799, 2.525, 20.221], [3.735, 2.751, 20.241], [-0.403, 9.916, 20.237], [1.661, 6.331, 20.204], [1.405, 1.406, 20.238], [-2.732, 8.572, 20.24], [-0.668, 4.986, 20.205]]}, "structure_relaxed_in_r2scan": {"lattice_angstrom": [[4.659, 2.69, 0.0], [-6.212, 10.759, 0.0], [-1.391, -1.864, 37.194]], "species": ["Ga", "Ga", "Ga", "Ga", "Ga", "Ga", "Co", "Co", "Co", "Co", "Co", "Co", "Co", "Co", "Co", "Co", "Co", "Co", "Ga", "Ga", "Ga", "Ga", "Ga", "Ga", "Al", "Al", "Al", "Al", "Al", "Al", "Al", "Al", "N", "N", "N", "N", "N", "N", "N", "N", "Al", "Al", "Al", "Al", "Al", "Al", "Al", "Al", "N", "N", "N", "N", "N", "N", "N", "N", "Al", "Al", "Al", "Al", "Al", "Al", "Al", "Al", "N", "N", "N", "N", "N", "N", "N", "N", "Al", "Al", "Al", "Al", "Al", "Al", "Al", "Al", "N", "N", "N", "N", "N", "N", "N", "N", "Al", "Al", "Al", "Al", "Al", "Al", "Al", "Al", "N", "N", "N", "N", "N", "N", "N", "N", "Al", "Al", "Al", "Al", "Al", "Al", "Al", "Al", "N", "N", "N", "N", "N", "N", "N", "N", "Al", "Al", "Al", "Al", "Al", "Al", "Al", "Al", "N", "N", "N", "N", "N", "N", "N", "N", "Al", "Al", "Al", "Al", "Al", "Al", "Al", "Al", "N", "N", "N", "N", "N", "N", "N", "N", "Al", "Al", "Al", "Al", "Al", "Al", "Al", "Al", "N", "N", "N", "N", "N", "N", "N", "N", "Ga", "Ga", "Ga", "Ga", "Ga", "Ga", "Co", "Co", "Co", "Co", "Co", "Co", "Co", "Ga", "Ga", "Ga", "Ga", "Ga", "Ga", "Co", "Co", "Co", "Co", "Co", "Co", "Ga", "Ga", "Ga", "Ga", "Ga", "Ga", "Co", "Co", "Co", "Co", "Co", "Co", "Ga", "Ga", "Ga", "Ga", "Ga", "Ga", "Co", "Co", "Co", "Co", "Co", "Co", "Ga", "Ga", "Ga", "Ga", "Ga", "Ga"], "cartesian_positions_angstrom": [[-0.304, 8.654, -14.868], [-0.567, 3.724, -14.83], [-2.394, 12.227, -14.786], [1.738, 5.056, -14.823], [-2.655, 7.295, -14.865], [-4.713, 10.89, -14.79], [-0.717, 1.248, -14.868], [-2.519, 9.76, -14.869], [-0.456, 6.19, -14.898], [-2.775, 4.825, -14.882], [-4.854, 8.428, -14.848], [1.619, 2.587, -14.843], [-1.473, 7.982, -12.887], [-1.733, 3.054, -12.824], [-5.877, 10.221, -12.77], [-3.548, 11.545, -12.712], [0.573, 4.41, -12.718], [-3.794, 6.625, -12.768], [0.421, 1.911, -12.735], [-1.366, 10.416, -12.726], [0.699, 6.853, -12.744], [-1.606, 5.518, -12.733], [-3.667, 9.092, -12.708], [2.798, 3.283, -12.72], [-1.527, 8.07, -10.382], [3.12, 5.403, -10.351], [-6.172, 10.741, -10.326], [-3.093, 10.79, -10.283], [0.042, 5.354, -10.276], [-3.102, 5.413, -10.237], [0.03, 10.748, -10.196], [1.575, 2.696, -10.153], [3.147, 3.601, -9.683], [-3.072, 8.979, -9.687], [-1.519, 6.279, -9.692], [1.571, 6.296, -9.674], [-1.526, 11.65, -9.649], [1.567, 0.901, -9.64], [0.015, 3.581, -9.64], [0.004, 8.964, -9.643], [3.135, 3.599, -7.763], [-3.08, 8.972, -7.766], [-1.532, 6.285, -7.771], [1.57, 6.282, -7.761], [-1.538, 11.662, -7.745], [-4.643, 11.652, -7.736], [0.008, 3.593, -7.737], [0.009, 8.964, -7.741], [1.574, 2.698, -7.181], [-4.638, 8.075, -7.179], [-3.086, 5.386, -7.179], [0.015, 5.389, -7.174], [-3.088, 10.759, -7.168], [4.672, 2.694, -7.164], [-1.541, 8.069, -7.17], [3.117, 5.384, -7.168], [-4.648, 8.072, -5.269], [-3.097, 10.758, -5.264], [1.564, 8.072, -5.27], [-1.547, 8.069, -5.266], [3.112, 5.382, -5.265], [0.008, 5.385, -5.268], [0.006, 0.002, -5.262], [1.564, 2.694, -5.269], [-1.545, 11.657, -4.684], [1.561, 0.9, -4.686], [0.008, 8.968, -4.687], [-3.099, 8.967, -4.681], [1.56, 6.279, -4.683], [-1.546, 6.278, -4.682], [3.113, 3.589, -4.681], [0.008, 3.589, -4.687], [-1.553, 11.656, -2.781], [1.553, 0.897, -2.781], [0.0, 8.966, -2.781], [-3.106, 8.966, -2.781], [1.553, 6.276, -2.781], [-1.553, 6.276, -2.781], [3.106, 3.586, -2.781], [0.0, 3.586, -2.781], [-4.659, 8.069, -2.193], [-3.106, 10.759, -2.193], [1.553, 8.069, -2.193], [-1.553, 8.069, -2.193], [3.106, 5.38, -2.193], [0.0, 5.38, -2.193], [0.0, 0.0, -2.193], [1.553, 2.69, -2.193], [-4.659, 8.069, -0.294], [-3.106, 10.759, -0.294], [1.553, 8.069, -0.294], [-1.553, 8.069, -0.294], [3.106, 5.38, -0.294], [0.0, 5.38, -0.294], [0.0, 0.0, -0.294], [1.553, 2.69, -0.294], [-1.553, 11.656, 0.294], [1.553, 0.897, 0.294], [0.0, 8.966, 0.294], [-3.106, 8.966, 0.294], [1.553, 6.276, 0.294], [-1.553, 6.276, 0.294], [3.106, 3.586, 0.294], [0.0, 3.586, 0.294], [-1.553, 11.656, 2.193], [1.553, 0.897, 2.193], [0.0, 8.966, 2.193], [-3.106, 8.966, 2.193], [1.553, 6.276, 2.193], [-1.553, 6.276, 2.193], [3.106, 3.586, 2.193], [0.0, 3.586, 2.193], [-4.659, 8.069, 2.781], [-3.106, 10.759, 2.781], [1.553, 8.069, 2.781], [-1.553, 8.069, 2.781], [3.106, 5.38, 2.781], [0.0, 5.38, 2.781], [0.0, 0.0, 2.781], [1.553, 2.69, 2.781], [-4.657, 8.068, 4.68], [-3.108, 10.758, 4.679], [1.555, 8.073, 4.67], [-1.552, 8.071, 4.672], [3.11, 5.379, 4.67], [0.005, 5.382, 4.68], [-0.0, 0.002, 4.68], [1.555, 2.689, 4.672], [-1.555, 11.655, 5.267], [1.553, 0.902, 5.281], [0.001, 8.961, 5.276], [-3.101, 8.963, 5.281], [1.566, 6.284, 5.269], [-1.554, 6.28, 5.268], [3.102, 3.59, 5.277], [0.002, 3.583, 5.268], [-1.565, 11.649, 7.156], [-1.552, 6.284, 7.156], [0.008, 3.582, 7.156], [1.582, 6.293, 7.158], [0.001, 8.958, 7.171], [3.1, 3.591, 7.171], [-3.099, 8.958, 7.18], [1.549, 0.906, 7.18], [0.021, 5.392, 7.693], [-1.561, 13.444, 7.745], [-0.009, 10.755, 7.743], [-3.118, 10.753, 7.762], [-3.098, 5.392, 7.789], [-1.538, 2.69, 7.79], [-1.539, 8.056, 7.8], [1.548, 2.709, 7.801], [0.039, 5.403, 9.54], [-0.04, 10.767, 9.62], [-1.566, 13.411, 9.622], [-3.112, 10.755, 9.661], [-3.066, 5.423, 9.699], [-1.496, 2.702, 9.7], [-1.515, 8.003, 9.715], [1.515, 2.755, 9.717], [1.507, 0.919, 10.187], [-3.109, 8.915, 10.185], [1.574, 6.288, 10.201], [-1.581, 11.639, 10.232], [0.007, 8.99, 10.288], [3.13, 3.581, 10.292], [-1.469, 6.198, 10.302], [-0.026, 3.698, 10.303], [-0.783, 4.92, 11.939], [1.62, 0.97, 12.119], [-3.006, 8.984, 12.116], [3.527, 2.993, 12.122], [-0.302, 9.624, 12.116], [1.552, 6.273, 12.113], [-2.151, 11.314, 12.186], [-1.863, 4.303, 13.955], [0.415, 5.615, 13.967], [-3.891, 7.862, 14.018], [0.208, 0.764, 14.025], [-1.581, 9.227, 14.055], [2.543, 2.082, 14.064], [-1.733, 6.789, 14.015], [0.356, 3.17, 14.029], [2.656, 4.552, 14.083], [0.613, 8.089, 14.071], [-3.737, 10.391, 14.19], [-1.39, 11.747, 14.281], [1.511, 3.863, 16.134], [-2.614, 11.039, 16.255], [-0.553, 7.438, 16.118], [-0.82, 2.523, 16.129], [-4.913, 9.712, 16.235], [-2.88, 6.093, 16.116], [1.637, 6.32, 16.088], [3.725, 2.754, 16.165], [-0.409, 9.912, 16.15], [-0.689, 4.977, 16.097], [1.386, 1.416, 16.164], [-2.735, 8.557, 16.148], [2.562, 2.076, 18.239], [-1.576, 9.244, 18.224], [0.49, 5.655, 18.179], [0.233, 0.731, 18.238], [-3.905, 7.9, 18.216], [-1.844, 4.308, 18.167], [2.686, 4.536, 18.219], [-1.444, 11.715, 18.289], [0.617, 8.12, 18.198], [0.357, 3.194, 18.22], [-3.776, 10.368, 18.301], [-1.71, 6.774, 18.2], [-2.611, 11.037, 20.341], [-0.545, 7.452, 20.272], [1.521, 3.871, 20.29], [-4.938, 9.685, 20.346], [-2.875, 6.108, 20.254], [-0.81, 2.53, 20.288], [3.726, 2.749, 20.299], [-0.413, 9.914, 20.287], [1.653, 6.333, 20.252], [1.391, 1.401, 20.3], [-2.741, 8.57, 20.289], [-0.677, 4.988, 20.251]]}}], "notes_on_the_results": {"notes": ["the relaxation of cell 2 stopped before it had settled, so those values aren't a fully relaxed interface's", "the search could add or remove atoms at the chemical potentials given, as if from a reservoir, and the interface energy includes what that gained; had the two crystals been their only source, with pure elements left over, the same cells would give 1.67 J/m², or less if those elements reacted in turn"]}, "run_times": ["structure search with the learned potential PET-MAD, 6 runs (106 to 252 atoms): 561 to 1,655 s each on 16 vCPUs (AMD EPYC).", "r²SCAN relaxation in our DFT code (252 atoms): 1,185 s on 60 vCPUs (AMD EPYC).", "r²SCAN single point in our DFT code, with no result: 6,373 s on 60 vCPUs (AMD EPYC).", "r²SCAN relaxation in our DFT code, 2 runs (198 to 223 atoms): 1,854 to 5,251 s each on 16 vCPUs (AMD EPYC, Intel Xeon).", "r²SCAN single point in our DFT code, 2 runs (198 to 223 atoms): 506 to 626 s each on 60 vCPUs (Intel Xeon)."]}